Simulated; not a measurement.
{"formula": "Al2O3", "space_group": "C2/m", "property": "electronic permittivity and Born charges", "method": {"name": "HSE06 perturbation theory, with the ions held, on the structure from r²SCAN", "program": "dft", "known_error": "In our tests of HSE06 on 19 crystals without moments, the electronic permittivity was typically 2% from the measured one, and at worst 35% too low."}, "notes": ["The indices and the reflectance, at normal incidence, hold well below the gap and above the vibrations, and the polarisability is by Clausius and Mossotti's relation. A single permittivity is a mean over directions, and the single index and the reflectance follow from the mean electronic permittivity. The principal indices are listed lowest first, and the birefringence is their spread.", "Tensors have x along a and y in the plane of a and b, and a Born tensor is that of the atom at its site's listed position, with a row for each direction of the field. An element's sites are numbered in the structure's order.", "The structure's stability wasn't tested in HSE06.", "The remaining notes are on the crystal's structure and ground state.", "A real form can lie above another if it is made at high pressure or temperature. DFT can also misrank two forms, as r²SCAN puts rutile above anatase, and hcp Co above bcc.", "The gap in r²SCAN is typically 20 to 30% too narrow, by our tests."], "structure": {"cell": {"a": 11.807, "b": 2.909, "c": 5.62, "beta": 104.06}, "sites": [["Al", "4i", 0.0904, 0, 0.2957], ["Al", "4i", 0.342, 0, 0.1828], ["O", "4i", 0.1606, 0, 0.6089], ["O", "4i", 0.1734, 0, 0.067], ["O", "4i", 0.4951, 0, 0.7572]], "relaxed_in": "r²SCAN", "starting_structure": "a measured one from the Crystallography Open Database"}, "values": {"electronic_permittivity": 2.94, "refractive_index": 1.71, "principal_refractive_indices": [1.709, 1.713, 1.721], "birefringence": 0.012, "reflectance_below_the_gap": 0.069, "electronic_polarisability_Å3_per_formula_unit": 4.39, "electronic_permittivity_tensor": [[2.93, 0, 0.01], [0, 2.96, 0], [0.01, 0, 2.93]], "born_charges_e": [{"site": "Al1", "mean": 2.76, "tensor": [[2.7, 0, -0.13], [0, 2.75, 0], [-0.11, 0, 2.84]]}, {"site": "Al2", "mean": 2.99, "tensor": [[2.95, 0, 0.18], [0, 3.13, 0], [0.15, 0, 2.9]]}, {"site": "O1", "mean": -1.91, "tensor": [[-1.54, 0, -0.04], [0, -1.98, 0], [-0.02, 0, -2.22]]}, {"site": "O2", "mean": -1.98, "tensor": [[-2.01, 0, 0.13], [0, -1.89, 0], [0.13, 0, -2.02]]}, {"site": "O3", "mean": -1.86, "tensor": [[-2.1, 0, -0.14], [0, -2.01, 0], [-0.14, 0, -1.49]]}]}, "measured": ["Measured on Al2O3 (phase not stated): electronic permittivity 3.13 (square of refractive index).", "Measured on Al2O3 (phase not stated): electronic permittivity 3.13.", "Measured on Al2O3 (phase not stated): electronic permittivity 3.1 (square of refractive index).", "Measured on Al2O3 (sapphire, R-3c): refractive index 1.77 (visible).", "Measured on Al2O3 (sapphire, R-3c): refractive index 1.76 (visible).", "Measured on Al2O3 (phase not stated): refractive index 1.76 (mean index).", "Measured on Al2O3 (corundum, R-3c): size of the birefringence 0.008 (single crystal, visible).", "Measured on Al2O3 (phase not stated): size of the birefringence 0.008."], "ground_state": {"method": "r²SCAN", "program": "dft", "energy_above_hull_meV_per_atom": 20, "magnetic_order": "none"}, "notes_on_the_results": {"notes": ["The remaining notes are on the crystal's structure and ground state.", "The crystal lies 20 meV per atom above another structure of this formula, a measured one (COD 2300448) in space group R-3c."]}, "run_times": {"this_property": ["HSE06 single point (10 atoms, 24 k-points): 8 s on 16 vCPUs (AMD EPYC).", "HSE06 DFPT permittivity and Born charges with their ground state (10 atoms, 24 k-points, 96-point k-mesh for the field's response in a reduced basis, 4×4×4 k-mesh for the exact exchange in that response): 17 min on 32 vCPUs (Intel Xeon).", "Together these used 8.9 vCPU-hours."]}}